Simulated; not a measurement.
{"formula": "CaPbSiO5", "space_group": "C2/c", "property": "spin–orbit splittings at the band edges", "method": {"name": "r²SCAN with spin–orbit coupling", "program": "dft", "known_error": "In our tests on 11 semiconductors with no atom heavier than tellurium, r²SCAN's split-off energies were typically 5% under the measured ones (in Carrier and Wei, arXiv:cond-mat/0403409), while its gaps are usually too narrow, and its spin splittings have had only one test against measurement (Sakano et al., arXiv:1205.3005)."}, "notes": ["The bands, and so the gap, were made self-consistent with spin–orbit coupling, with no atom moved.", "The crystal has an inversion, which with time reversal keeps every level twofold, so no band's spins are split.", "Coordinates of k are in the reciprocal axes of the conventional cell.", "The remaining notes are on the crystal's structure and ground state.", "The gap in r²SCAN is typically 20 to 30% too narrow, by our tests."], "structure": {"cell": {"a": 6.778, "b": 9.124, "c": 7.284, "beta": 112.47}, "sites": [["Ca", "4e", 0, 0.3455, 0.25], ["Pb", "4a", 0, 0, 0], ["Si", "4e", 0, 0.6819, 0.25], ["O", "4e", 0, 0.1001, 0.25], ["O", "8f", 0.1212, 0.215, 0.6403], ["O", "8f", 0.1627, 0.4305, 0.9152]], "relaxed_in": "r²SCAN", "starting_structure": "a calculated one from the Alexandria database"}, "values": {"r²SCAN_gap_without_the_coupling_eV": 2.39, "r²SCAN_gap_with_the_coupling_eV": 2.41, "valence_top_at": "zone-boundary point k = (0.5, 0.5, 0)", "conduction_bottom_at": "Γ", "valence_spin_splitting_meV": 0, "valence_spin_splitting_coefficient_α_eV_Å": 0, "conduction_spin_splitting_meV": 0, "conduction_spin_splitting_coefficient_α_eV_Å": 0}, "ground_state": {"method": "r²SCAN", "program": "dft", "energy_above_hull_meV_per_atom": 25, "magnetic_order": "none"}, "notes_on_the_results": {"notes": ["Without the coupling, neither edge is a threefold level that lies clear of the other bands, so no split-off energy is given."]}, "run_times": {"this_property": ["r²SCAN+SOC single point with band energies (16 atoms, 48 k-points, with a search for the band edges over many further k-points): 16 s on 16 vCPUs (Intel Xeon)."]}}